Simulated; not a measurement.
{"formula": "Ba2MgGe2O7", "space_group": "P-42_1m", "property": "point defect", "of": {"defect": "interstitial H"}, "method": {"name": "r²SCAN supercell at one k-point, searched from several starting structures in PBEsol, relaxed in VASP, given its energies by single points in our DFT code, corrected for its size, and set against HSE06's band edges", "program": "VASP 6.6.1 for the supercells' structures, with our DFT code for their energies, our DFT code for the band edges and the permittivity, and pydefect 0.10.1 for the correction", "known_error": "Hydrogen's levels were 0.07 eV from measured ones on average in eight semiconductors, though in wide gaps it came out deep where a shallow state is also seen; formation energies were 0.5 eV off for Schottky and Frenkel pairs, nearly all in halides, and a like calculation of neutral oxygen vacancies was 0.8 eV off. All those tests but the oxygen vacancies' had VASP's energies for the supercells, and not our DFT code's. The cells weren't relaxed again in our DFT code, which would usually change the energies only slightly."}, "notes": ["Charges from +1 to −1 were calculated, in a supercell of 48 atoms whose images lie 10.1 Å apart. There, at one mean-value k-point, away from Γ, VASP relaxed eleven defect structures with PBEsol, and then, with r²SCAN, the best at each charge that the defect held. A relaxation stops, often at its first step in the second functional, once it is predicted to gain under 4 meV more in the first or 8 meV in the second, and that gain is counted. One that runs out of steps may have up to 50 meV left. The size correction (after Kumagai and Oba) uses a static permittivity of 7.7 to 8.9 by axis.", "Only its likeliest places were calculated, so a lower one may have been missed. Only the nearest neighbours are listed, so longer bonds may be left out. HSE06 often makes so wide a gap too narrow, by a few tenths of an eV or, in the widest, by over 2 eV, so levels may lie further from one edge or both than is given, and one just inside the true gap may be missed. The edges' error also passes into the formation energies of charged states, and of those with a shallow or localised carrier.", "The remaining notes are on the crystal's structure and ground state.", "The gap in r²SCAN is typically 20 to 30% too narrow, by our tests."], "values": {"host_band_gap_eV": 5.52, "stable_charges": [1, -1], "transition_levels": [{"charges": "+1/-1", "above_valence_band_eV": 3.97, "below_conduction_band_eV": 1.55}], "formation_energy_with_fermi_level_at_valence_band_top_eV": {"+1": -2.09, "0": 2.65, "-1": 5.85}, "formation_energy_with_fermi_level_in_mid_gap_eV": 0.67, "growth_for_these_energies": {"favours_the_defect": "most", "chemical_potentials_from_elements_at_0_K_eV": {"H": -0.71}, "in_equilibrium_with": ["H₂ gas at 1000 K and 1 bar"]}}, "structure": {"cell": {"a": 8.388, "c": 5.562}, "sites": [["Ba", "4e", 0.1651, 0.6651, 0.4911], ["Mg", "2a", 0, 0, 0], ["Ge", "4e", 0.3589, 0.8589, 0.0421], ["O", "2c", 0, 0.5, 0.8394], ["O", "4e", 0.3612, 0.8612, 0.7315], ["O", "8f", 0.0792, 0.1829, 0.8142]], "relaxed_in": "r²SCAN", "starting_structure": "a calculated one from the Materials Project"}, "ground_state": {"method": "r²SCAN", "program": "our DFT code", "energy_above_hull_meV_per_atom": 0, "magnetic_order": "none"}, "notes_on_the_results": {"notes": ["Aligned by the mean electrostatic potential, HSE06's valence-band top lies 0.80 eV below r²SCAN's, and its conduction-band bottom 0.33 eV above r²SCAN's, whose gap is 4.39 eV with the supercell's settings. Unless it is said below, a deep level stays put while those edges move, so its depth changes by that edge's shift.", "The formation energies and levels are from single points in our DFT code with r²SCAN, at the same k-point, on the structures that VASP relaxed: the perfect cell's and the defect's at charges of +1, 0 and −1. The elements' energies are our DFT code's too, as the chemical potentials are. The structures, the spins and the orbitals that decide which states count are VASP's. So are r²SCAN's own gap and band edges above.", "The level (+1/−1) takes more than one electron at once (negative U), and there the charge 0 lies 0.77 eV higher.", "At a charge of +1, it has 1 O at 1.02 Å. At a charge of −1, it has 1 Ge at 1.68 Å.", "H₂ is taken as no richer than at 1000 K and 1 bar, and all else is at 0 K. Steam and hydrogen's other gaseous compounds are counted only as solids at 0 K, so in a crystal that hydrogen reduces easily the true formation energy is higher. With the Fermi level less than 2.09 eV above the valence-band top its energy is below zero, so it would form until it had pushed the Fermi level back."]}, "run_times": {"this_property": ["Our DFT code, r²SCAN single point (24 atoms, 24 k-points): 16 s on 4 vCPUs (AMD EPYC).", "Our DFT code, HSE06 single point with band energies (24 atoms, 16 k-points, bands at 1 k-point): 65 s on 16 vCPUs (AMD EPYC).", "Our DFT code, r²SCAN single point with band energies (24 atoms, 54 k-points, bands at 4 k-points): 25 s on 4 vCPUs (AMD EPYC).", "Our DFT code, r²SCAN DFPT Γ-point phonons, permittivity and Born charges with their ground state (24 atoms, 24 k-points, further k-points of its own for the field's response): 76 s on 16 vCPUs (AMD EPYC).", "pydefect, finite-size charge corrections, 11 runs: 2 to 3 s each on 4 vCPUs (AMD EPYC), summing to 25 s.", "Our DFT code, r²SCAN single point, 4 runs (1 k-point): from 24 s (48 atoms) to 48 s (49 atoms, spin-polarised) on 4 vCPUs (Intel Xeon), summing to 2.1 min.", "Its runs, timed or not, include those on the perfect crystal, and any on an element, but not those behind its hull of competing phases."]}}